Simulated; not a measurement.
{"formula": "NbFe4Au", "space_group": "F-43m", "property": "magnetocrystalline anisotropy and orbital moments", "method": {"name": "r²SCAN with spin–orbit coupling, by second variation with a local stand-in for r²SCAN's exchange–correlation kernel in the spins' response", "program": "dft", "known_error": "We haven't tested its orbital moments against measurements."}, "notes": ["Orbital moments are means over a site's atoms, within atomic spheres, in second variation, and positive where parallel to the atom's spin.", "The finest k-mesh has 512 points, with 57 empty bands and a smearing of 0.1 eV.", "The remaining notes are on the crystal's structure and ground state.", "r²SCAN puts the magnetic metals Cr, Fe and Co too low in energy beside many of their compounds, so one that has been made can seem unstable, most of all where that element is among its competing phases.", "r²SCAN can give a metal moments that are too large, or that the real one lacks, and can choose the wrong order."], "structure": {"cell": {"a": 6.87}, "sites": [["Nb", "4a", 0, 0, 0], ["Fe", "16e", 0.6261, 0.6261, 0.6261], ["Au", "4c", 0.25, 0.25, 0.25]], "relaxed_in": "r²SCAN", "starting_structure": "a calculated one from the Open Quantum Materials Database"}, "values": {"anisotropy_constant_MJ_per_m3": null, "spin_magnetisation_T": 1.23, "orbital_moments_μB": {"spins along a": {"Nb": -0.029, "Fe": 0.043, "Au": 0.033}}}, "ground_state": {"method": "r²SCAN", "program": "dft", "energy_above_hull_meV_per_atom": 35, "magnetic_order": "ferrimagnetic"}, "notes_on_the_results": {"notes": ["Spin–orbit coupling is added to the collinear state by second variation. In r²SCAN the spin moments within atomic spheres are Nb −1.10, Fe 2.60 μB.", "The crystal and its order are cubic, so to second order in the coupling no direction is favoured. The fourth-order constant that is left isn't calculated. In a metal it is usually some hundredths of a MJ/m³, but can be much more where an atom has a large orbital moment."]}, "run_times": {"this_property": ["r²SCAN single point with force-theorem magnetic anisotropy (6 atoms, 8×8×8 k-mesh, spin-polarised): 46 s on 4 vCPUs (AMD EPYC)."]}}